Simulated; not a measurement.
{"material": "amorphous SiO₂/largely crystalline HfO₂ with an oxide layer of 50% Ca and 50% Y", "family": "dipole layers between amorphous silica and largely crystalline hafnia", "design": {"dopant": "Ca", "codopant": "Y", "share": 50}, "added_cations_1e14_per_cm2": {"Ca": 3.63, "Y": 3.63}, "method": "Learned potentials made this structure. NEP89 quenched the two films, and PET-MAD relaxed them, and then, with every mass set to 25 u, melted the middle of the stack at 5000 K, held it at 3200 K for 4.5 ps, cooled it to 1400 K in 9 ps and then to 100 K, and relaxed it. r²SCAN at 500 eV (PAW, Γ point, dipole correction) then relaxed it for up to 12 steps, towards 0.12 eV/Å. Atoms tagged 0 stayed where the potentials put them, and those tagged 2 moved as one body. The undoped stacks' and crystalline oxides' values were calculated beforehand in the DFT code, with the same PAW files. A threshold shift is the vacuum step of a blank, which is the same stack with a layer of HfO₂, less this stack's.", "check_against_measurements": "This method missed its check: for six elements, differences between mean shifts were 0.32 V off, where 0.25 was allowed and predicting no change gives 0.44. That supports a large change's direction, and not its size. The other quantities are unchecked. No measured shift was compared for Ca. Measured with Y alone, in other stacks: −0.14 V for 0.1 nm of its oxide, and −0.22 V for 0.7 nm (Zheng et al., IEEE Transactions on Electron Devices, 2022).", "limits": "There is no silicon channel, gate metal or fixed charge, and the layer was put at the interface by hand. The potentials have no explicit long-range electrostatics. PET-MAD's energies favour large dipoles more than r²SCAN's do, so it probably exaggerates differences between layers. The slab's free faces can set its gap. The melt's height is fixed by an assumed volume for each oxide, which the added thickness mostly repeats.", "note": "This is one small glass. Its step scatters from glass to glass by 0.6 to 1.2 V, depending on the layer, so only the mean of many is a prediction. A state's shares are as the DFT code divides it among the atoms, and another division would give other shares.", "zero_of_the_shifts": "The blank only adds HfO₂ to HfO₂, which should shift nothing, yet its vacuum step lies 0.26 ± 0.05 V from that of the stack with no layer, for an unknown cause. So the zero of these shifts is unsure by about that much, and those from the blank were mostly more negative than the measured ones.", "threshold_shift_of_all_cells_V": {"mean": -0.735, "standard_error": 0.08, "cells": 128, "mean_from_the_stack_with_no_layer": -0.47}, "r2SCAN": {"vacuum_step_hafnia_less_silica_eV": -0.708, "slab_gap_eV": 3.881, "highest_filled_state_shares": {"O": 0.94, "Si": 0.0, "Hf": 0.01, "Ca": 0.0, "Y": 0.05}, "lowest_empty_state_shares": {"O": 0.39, "Si": 0.0, "Hf": 0.61, "Ca": 0.0, "Y": 0.0}, "threshold_shift_V": -0.885, "largest_force_left_eV_per_angstrom": 0.074, "dopants": {"Ca": {"effective_coordination_number": 5.07, "oxygen_bond_angstrom": 2.321, "share_of_its_oxygens_on_Si": 0.55, "share_of_its_oxygens_on_Hf": 0.5}, "Y": {"effective_coordination_number": 5.53, "oxygen_bond_angstrom": 2.287, "share_of_its_oxygens_on_Si": 0.3, "share_of_its_oxygens_on_Hf": 0.65}}, "Si_O_Si_bridges": 44, "oxygens_on_one_Si": 8, "O_O_bonds": 0}, "structure_from_the_learned_potentials": {"cell_angstrom": [10.5, 10.5, 29.0], "elements": "O O O Si O O Si O O Si Si Si O O Si Si O Si O Si O Si Si Si O O Si O Si O O O Si Si O O Si O O Si O O Si O O O O O O O O O O Si O Si Si O O Si O O O O O O O O Si O O O O O O O Hf Hf Hf Hf Hf Hf O Hf O Hf O O O O Hf O Hf O O O Hf O O Hf O O O O O O Hf Hf O O O O Hf Hf O O O O O O O O O O Hf O O O O O Hf Hf Hf Hf O Hf O Hf O O O O O Hf O Ca O Ca O Ca O O Y Y Ca O O O Y Y O O", "tags": "100100001000001110111101111100100010100001000010111100110001100001110101211222212111111212221122221122111111212121212111212221212211222212121221111111111111111111", "positions_angstrom": [[0.988, 1.976, 12.438], [1.394, 6.51, 7.685], [8.62, 4.161, 5.428], [0.808, 6.35, 11.274], [8.257, 10.079, 8.967], [5.277, 7.773, 5.9], [3.845, 8.242, 6.467], [9.301, 0.424, 6.866], [4.553, 8.417, 10.317], [4.896, 7.31, 9.178], [1.675, 0.043, 9.053], [8.517, 4.153, 8.556], [9.757, 8.275, 7.599], [2.667, 0.768, 8.016], [8.022, 9.585, 10.512], [7.319, 2.048, 11.071], [9.358, 8.812, 10.937], [6.628, 7.547, 6.753], [4.558, 5.886, 9.868], [1.509, 0.46, 12.214], [4.244, 2.384, 10.382], [8.534, 4.741, 14.568], [4.367, 3.67, 6.47], [5.412, 8.477, 11.709], [2.376, 0.098, 13.537], [10.495, 4.955, 11.498], [8.935, 4.501, 11.526], [0.406, 7.38, 12.503], [2.022, 5.938, 6.302], [6.277, 7.185, 8.32], [7.084, 4.702, 15.334], [3.202, 4.806, 6.336], [3.911, 0.792, 7.006], [8.727, 9.536, 7.517], [6.656, 2.38, 9.637], [3.847, 7.892, 8.071], [9.85, 8.67, 12.492], [3.892, 2.138, 6.048], [4.679, 3.568, 8.06], [0.535, 7.675, 8.406], [0.061, 2.708, 6.596], [8.668, 2.862, 11.542], [7.195, 4.681, 6.098], [7.486, 8.92, 6.686], [1.434, 8.998, 8.649], [0.747, 5.16, 5.586], [8.251, 5.058, 12.891], [3.81, 9.864, 6.225], [0.34, 6.965, 9.863], [7.805, 0.518, 11.306], [4.922, 6.935, 12.314], [5.219, 9.585, 12.761], [7.202, 4.192, 7.636], [10.064, 4.243, 6.247], [0.153, 10.084, 12.583], [4.02, 5.877, 11.4], [5.148, 2.332, 8.988], [7.341, 6.294, 6.037], [0.371, 0.977, 8.852], [4.61, 2.833, 11.932], [2.014, 0.115, 10.674], [2.702, 7.331, 5.713], [9.688, 4.899, 7.699], [8.979, 2.593, 8.672], [5.714, 4.137, 5.62], [2.418, 6.115, 11.423], [3.876, 2.273, 13.218], [8.323, 4.844, 10.029], [9.943, 1.676, 7.721], [4.446, 4.475, 12.088], [5.21, 1.019, 8.002], [6.882, 8.54, 10.961], [10.062, 0.891, 23.572], [2.999, 7.236, 19.393], [7.741, 1.725, 18.08], [1.313, 3.284, 21.556], [3.065, 4.701, 22.038], [1.312, 2.039, 23.144], [8.318, 7.283, 23.147], [10.165, 5.731, 18.186], [6.564, 4.702, 22.037], [6.603, 0.098, 17.88], [2.828, 2.01, 19.29], [8.437, 8.293, 19.367], [6.367, 7.218, 15.537], [3.262, 0.442, 18.143], [1.241, 6.814, 17.412], [8.324, 8.533, 21.565], [2.944, 1.117, 16.232], [1.314, 5.812, 21.757], [10.065, 9.948, 22.05], [1.316, 8.533, 21.564], [1.265, 3.209, 19.473], [10.08, 9.614, 19.944], [10.068, 8.58, 23.527], [3.064, 8.582, 23.52], [8.314, 2.037, 23.142], [3.062, 3.334, 23.513], [6.033, 10.024, 16.018], [8.463, 3.05, 19.408], [10.063, 3.332, 23.518], [4.813, 0.563, 21.754], [10.236, 2.09, 18.955], [4.626, 4.323, 17.726], [4.688, 9.378, 18.011], [8.218, 9.374, 17.648], [4.994, 8.076, 19.559], [3.087, 5.792, 17.918], [4.816, 5.816, 21.749], [0.256, 8.552, 15.348], [6.561, 3.333, 23.508], [5.104, 1.442, 18.463], [3.062, 9.95, 22.046], [4.818, 8.194, 16.271], [3.069, 6.139, 23.566], [6.577, 4.043, 19.71], [8.316, 0.56, 21.758], [8.547, 6.859, 17.66], [10.068, 4.503, 19.944], [8.696, 4.236, 17.806], [3.063, 0.893, 23.569], [9.486, 5.953, 15.166], [1.312, 0.561, 21.759], [4.811, 3.29, 21.554], [6.563, 9.951, 22.046], [0.318, 1.121, 15.243], [6.565, 6.14, 23.565], [6.593, 9.679, 19.818], [8.32, 3.284, 21.556], [8.316, 5.813, 21.754], [1.542, 10.022, 15.557], [4.679, 3.21, 19.35], [4.812, 2.039, 23.138], [4.817, 7.286, 23.144], [10.064, 6.138, 23.57], [10.065, 4.699, 22.042], [1.322, 4.359, 17.843], [1.316, 7.284, 23.148], [1.892, 4.624, 14.491], [6.566, 8.582, 23.518], [2.951, 9.796, 19.944], [4.815, 8.538, 21.562], [6.561, 0.893, 23.566], [1.3, 8.562, 19.362], [4.956, 6.866, 17.892], [5.216, 5.542, 14.395], [3.087, 4.517, 19.88], [4.539, 0.322, 14.357], [1.606, 9.751, 17.677], [9.547, 2.252, 16.686], [3.532, 6.396, 15.938], [8.667, 8.685, 13.539], [6.734, 5.481, 17.583], [8.517, 8.082, 15.657], [9.454, 1.445, 13.356], [9.226, 3.281, 14.661], [3.287, 8.966, 15.309], [10.217, 7.155, 19.58], [1.967, 2.565, 14.38], [1.353, 6.557, 15.102], [6.753, 7.092, 19.622], [6.194, 2.449, 12.167]]}, "structure_after_r2SCAN": {"cell_angstrom": [10.5, 10.5, 29.0], "elements": "O O O Si O O Si O O Si Si Si O O Si Si O Si O Si O Si Si Si O O Si O Si O O O Si Si O O Si O O Si O O Si O O O O O O O O O O Si O Si Si O O Si O O O O O O O O Si O O O O O O O Hf Hf Hf Hf Hf Hf O Hf O Hf O O O O Hf O Hf O O O Hf O O Hf O O O O O O Hf Hf O O O O Hf Hf O O O O O O O O O O Hf O O O O O Hf Hf Hf Hf O Hf O Hf O O O O O Hf O Ca O Ca O Ca O O Y Y Ca O O O Y Y O O", "tags": "100100001000001110111101111100100010100001000010111100110001100001110101211222212111111212221122221122111111212121212111212221212211222212121221111111111111111111", "positions_angstrom": [[1.043, 1.952, 12.289], [1.394, 6.51, 7.685], [8.62, 4.161, 5.428], [0.858, 6.271, 11.214], [8.257, 10.079, 8.967], [5.277, 7.773, 5.9], [3.845, 8.242, 6.467], [9.301, 0.424, 6.866], [4.617, 8.436, 10.304], [4.896, 7.31, 9.178], [1.675, 0.043, 9.053], [8.517, 4.153, 8.556], [9.757, 8.275, 7.599], [2.667, 0.768, 8.016], [8.071, 9.55, 10.497], [7.347, 2.013, 11.038], [9.458, 8.816, 10.815], [6.628, 7.547, 6.753], [4.56, 5.879, 9.825], [1.62, 0.46, 12.106], [4.249, 2.371, 10.373], [8.748, 4.699, 14.441], [4.367, 3.67, 6.47], [5.498, 8.447, 11.682], [2.532, 0.114, 13.376], [10.567, 4.864, 11.393], [8.995, 4.468, 11.463], [0.452, 7.319, 12.422], [2.022, 5.938, 6.302], [6.277, 7.185, 8.32], [7.312, 4.586, 15.206], [3.202, 4.806, 6.336], [3.911, 0.792, 7.006], [8.727, 9.536, 7.517], [6.661, 2.371, 9.623], [3.847, 7.892, 8.071], [9.962, 8.653, 12.364], [3.892, 2.138, 6.048], [4.679, 3.568, 8.06], [0.535, 7.675, 8.406], [0.061, 2.708, 6.596], [8.692, 2.84, 11.482], [7.195, 4.681, 6.098], [7.486, 8.92, 6.686], [1.434, 8.998, 8.649], [0.747, 5.16, 5.586], [8.351, 5.085, 12.811], [3.81, 9.864, 6.225], [0.358, 6.917, 9.834], [7.848, 0.487, 11.289], [4.973, 6.922, 12.264], [5.343, 9.571, 12.718], [7.202, 4.192, 7.636], [10.064, 4.243, 6.247], [0.309, 10.029, 12.451], [4.068, 5.864, 11.365], [5.148, 2.332, 8.988], [7.341, 6.294, 6.037], [0.371, 0.977, 8.852], [4.663, 2.839, 11.895], [2.147, 0.111, 10.602], [2.702, 7.331, 5.713], [9.688, 4.899, 7.699], [8.979, 2.593, 8.672], [5.714, 4.137, 5.62], [2.468, 6.08, 11.388], [3.917, 2.353, 13.192], [8.32, 4.852, 10.012], [9.943, 1.676, 7.721], [4.589, 4.478, 12.007], [5.21, 1.019, 8.002], [6.969, 8.466, 10.939], [10.29, 0.859, 23.188], [3.215, 7.179, 19.051], [7.926, 1.678, 17.791], [1.541, 3.252, 21.172], [3.293, 4.67, 21.653], [1.54, 2.007, 22.76], [8.546, 7.252, 22.763], [10.368, 5.69, 17.766], [6.793, 4.671, 21.652], [6.796, 0.052, 17.536], [3.049, 1.971, 18.965], [8.653, 8.254, 19.016], [6.568, 7.138, 15.197], [3.466, 0.396, 17.829], [1.489, 6.783, 17.077], [8.552, 8.501, 21.18], [3.074, 1.102, 15.964], [1.542, 5.78, 21.372], [10.293, 9.916, 21.666], [1.544, 8.501, 21.18], [1.483, 3.182, 19.09], [10.301, 9.566, 19.563], [10.296, 8.548, 23.142], [3.292, 8.55, 23.136], [8.542, 2.005, 22.758], [3.29, 3.302, 23.128], [6.251, 9.97, 15.667], [8.685, 3.02, 19.068], [10.291, 3.301, 23.133], [5.041, 0.531, 21.369], [10.452, 2.053, 18.62], [4.84, 4.265, 17.348], [4.895, 9.344, 17.619], [8.429, 9.352, 17.303], [5.166, 8.06, 19.186], [3.301, 5.739, 17.57], [5.044, 5.784, 21.365], [0.383, 8.525, 15.05], [6.79, 3.301, 23.124], [5.299, 1.412, 18.06], [3.29, 9.918, 21.662], [5.011, 8.132, 15.887], [3.297, 6.107, 23.181], [6.788, 4.022, 19.338], [8.544, 0.528, 21.374], [8.722, 6.828, 17.379], [10.31, 4.483, 19.552], [8.912, 4.187, 17.466], [3.292, 0.861, 23.184], [9.704, 5.893, 15.049], [1.54, 0.529, 21.375], [5.039, 3.258, 21.169], [6.791, 9.919, 21.661], [0.407, 1.044, 15.012], [6.794, 6.108, 23.18], [6.792, 9.656, 19.448], [8.548, 3.252, 21.172], [8.544, 5.781, 21.369], [1.671, 9.989, 15.305], [4.889, 3.16, 18.972], [5.04, 2.007, 22.754], [5.045, 7.254, 22.759], [10.292, 6.106, 23.185], [10.293, 4.667, 21.657], [1.543, 4.288, 17.423], [1.544, 7.253, 22.764], [1.937, 4.686, 14.098], [6.795, 8.55, 23.133], [3.215, 9.722, 19.575], [5.043, 8.506, 21.177], [6.789, 0.861, 23.182], [1.507, 8.482, 19.008], [5.143, 6.839, 17.526], [5.456, 5.372, 14.218], [3.305, 4.487, 19.479], [4.65, 0.406, 14.225], [1.794, 9.707, 17.377], [9.694, 2.173, 16.424], [3.764, 6.295, 15.571], [8.731, 8.755, 13.343], [6.93, 5.45, 17.361], [8.663, 8.05, 15.411], [9.526, 1.347, 13.184], [9.485, 3.258, 14.413], [3.379, 8.858, 15.046], [10.438, 7.1, 19.192], [1.96, 2.646, 14.228], [1.614, 6.62, 14.779], [6.932, 7.071, 19.273], [6.227, 2.394, 12.147]]}, "run_times": ["melt and quench of 2 cells with the learned potential PET-MAD, 64 runs (162 atoms): 2,284 to 5,014 s each on 4 vCPUs (AMD EPYC, Intel Xeon).", "r²SCAN relaxation, 128 runs (162 atoms): 101 to 951 s each on 16 vCPUs (AMD EPYC, Intel Xeon).", "HSE06 single point, 4 runs (162 atoms): 421 to 576 s each on 16 vCPUs (AMD EPYC)."]}